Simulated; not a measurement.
{"formula": "Ni3Au2Ga2", "space_group": "R-3m", "property": "electric field gradients and quadrupole couplings", "method": {"name": "r²SCAN", "program": "our DFT code", "known_error": "These runs use's own PAW data, which differ from the ground state's."}, "notes": ["The gradients are for atoms at rest. Vzz is the tensor's principal value of largest size. A coupling is the size of eQVzz/h, for the isotope's tabulated quadrupole moment Q (Stone, IAEA, INDC(NDS)-0833, 2021). A site's number counts its element's sites in the structure's order.", "Spin–orbit coupling is left out, which can move the gradients at and beside Au. In our tests it moved some heavy elements' by next to nothing, and Bi's in Bi₂Se₃ by over half."], "caution": "Some of these results are doubtful; see the notes after them.", "values": {"sites": {"Ni1": {"Vzz_1e21_V_per_m2": -2.22, "asymmetry": 0.0, "isotope": "61Ni", "quadrupole_coupling_size_MHz": 8.7, "highest_NQR_line_MHz": 4.35}, "Ni2": {"Vzz_1e21_V_per_m2": 0.13, "asymmetry": 0.0, "isotope": "61Ni", "quadrupole_coupling_size_MHz": 0.513, "highest_NQR_line_MHz": 0.257}, "Au": {"Vzz_1e21_V_per_m2": -9.58, "asymmetry": 0.0, "Vzz_axis": "along c (towards a neighbouring Ni)", "isotope": "197Au", "quadrupole_coupling_size_MHz": 127, "highest_NQR_line_MHz": 63.4}, "Ga": {"Vzz_1e21_V_per_m2": 6.68, "asymmetry": 0.0, "isotope": "69Ga", "quadrupole_coupling_size_MHz": 27.6, "highest_NQR_line_MHz": 13.8}}}, "structure": {"cell": {"a": 4.081, "c": 20.245}, "sites": [["Ni", "3a", 0, 0, 0], ["Ni", "6c", 0, 0, 0.2665], ["Au", "6c", 0, 0, 0.1294], ["Ga", "6c", 0, 0, 0.3872]], "relaxed_in": "r²SCAN", "starting_structure": "a calculated one from the Alexandria database"}, "ground_state": {"method": "r²SCAN", "program": "our DFT code", "energy_above_hull_meV_per_atom": 81, "magnetic_order": "none"}, "notes_on_the_results": {"notes": ["By Löwdin's projections in our DFT code, Au's d orbitals hold 9.66 electrons, and dxy + dx²−y² − (dxz + dyz)/2 − dz² is +0.02, with z along the axis of Vzz. These counts move charge from anions to cations, so they compare only between sites with like neighbours, and to about 0.03 electron. A positive imbalance makes Vzz more positive, but uneven p orbitals, which aren't counted, often outweigh it.", "The gradient at Au is less sure than the known error says. Those of linear gold(I) were 11 to 38% too small, and those of square-planar gold(III) up to 1.9 mm/s off, most of all where the measured one is near zero.", "The gradient at Ni1 and Ni2 is less sure than the known error says. In our repeats of gradients over 0.3 × 10²¹ V/m² that passed our other checks, our DFT code's and VASP's sizes differed by over a quarter at 17 of 48 sites of Ni, against 4% of the sites of most other elements.", "At Ni1, Ni2 and Ga, a coarser mesh of k-points may change the gradient by up to a quarter, or by 0.04 × 10²¹ V/m² where it is small."]}, "run_times": {"this_property": ["Our DFT code, r²SCAN single point with electric field gradients (7 atoms, 4,000 k-points): 1.7 min on 4 vCPUs (Intel Xeon).", "Our DFT code, r²SCAN single point with electric field gradients on a coarser k-mesh as a check (7 atoms, 2,048 k-points): 68 s on 4 vCPUs (Intel Xeon).", "Our DFT code, r²SCAN single point (7 atoms, 864 k-points): 26 s on 4 vCPUs (AMD EPYC).", "Together these used 13 vCPU-minutes."]}}